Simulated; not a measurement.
{"formula": "Na2Mn3Br6Cl2", "space_group": "R-3m", "property": "orbital make-up of the electronic states", "method": {"name": "r²SCAN+U+rVV10 (U = 1.7 eV on Mn), with Löwdin's projections of the states", "program": "our DFT code", "known_error": "In our tests on eleven compounds of Cr to Ni, VASP's U, which acts on other orbitals than our DFT code's, gave the d states 1 to 9 points more of the valence edge, in one made the lowest empty state another band's, and moved the d states' centre up by up to 0.4 eV and the anion's p down by up to 0.6 in the five where those were compared, while another choice of orbitals often changes a share by 10 to 60% of itself."}, "notes": ["Our DFT code projects the states on free atoms' orbitals, made orthogonal by Löwdin's method, and our own script averages over energy, so counts and shares are approximate.", "A shell's centre is the mean energy of the middle 80% of its filled states, over all its element's atoms, and its marks are the means around their 10% and 90% points. Its count includes its share of the bonds, so a formally empty shell has one too.", "Energies are from the valence-band top, and states are counted down to −12 eV, or −17 for Br 4p and Cl 3p. A shell may have gaps between its marks, so its centre is a mean and needn't be a level. Weight in a distant band can pull a mark far out, and the centre too.", "The U lowers the filled states of the shell that it acts on and raises the empty ones, so these figures depend on its size.", "The shares of the highest filled and the lowest empty state are means over any states that are degenerate with them. Those within 0.3 eV can differ, since a flatter band nearby can outweigh that state.", "The rest of the states lies in shells that aren't named, such as most elements' outer s, or in no orbital, as between the atoms. Most metals' empty p shells aren't projected on, so their neighbours' counts and shares take in part of that weight.", "These states are calculated without spin–orbit coupling, which would split Br 4p.", "The remaining notes are on the crystal's structure and ground state.", "In our tests on five chlorides and bromides, the gap in r²SCAN with a U was up to 1.5 eV too narrow.", "r²SCAN+U+rVV10 can choose the wrong magnetic order, or give one to a crystal that really has none."], "caution": "The crystal's structure or ground state is in some doubt; see the notes after the results.", "structure": {"cell": {"a": 7.677, "c": 20.893}, "sites": [["Na", "6c", 0, 0, 0.3363], ["Mn", "9d", 0.5, 0, 0.5], ["Br", "18h", 0.1635, 0.8365, 0.2407], ["Cl", "6c", 0, 0, 0.103]], "relaxed_in": "r²SCAN+U+rVV10 (U = 1.7 eV on Mn)", "starting_structure": "a calculated one, made by putting other elements into a structure from the Materials Project or the Crystallography Open Database and relaxing it with the learned potential PET-OMat"}, "values": {"filled_shells": {"Mn 3d": {"electrons_per_atom": 5.2, "centre_eV": -3.18, "lower_mark_eV": -4.2, "upper_mark_eV": -1.1}, "Br 4p": {"electrons_per_atom": 5.6, "centre_eV": -1.96, "lower_mark_eV": -3.7, "upper_mark_eV": -0.6}, "Cl 3p": {"electrons_per_atom": 5.6, "centre_eV": -2.85, "lower_mark_eV": -4.3, "upper_mark_eV": -1.1}}, "shares_within_0.3_eV_of_the_valence_band_top_percent": {"Br 4p": 71, "Mn 3d": 23, "Cl 3p": 5, "the rest": 1}, "shares_within_0.3_eV_of_the_conduction_band_bottom_percent": {"Mn 3d": 88, "Br 4p": 1, "Cl 3p": 1, "the rest": 10}, "shares_of_the_highest_filled_state_percent": {"Br 4p": 77, "Mn 3d": 22}, "shares_of_the_lowest_empty_state_percent": {"Mn 3d": 89, "Br 4p": 1, "the rest": 10}}, "ground_state": {"method": "r²SCAN+U+rVV10", "program": "our DFT code", "energy_above_hull_meV_per_atom": 30, "magnetic_order": "antiferromagnetic", "kind_of_order_is_decided_in_this_method": false}, "notes_on_the_results": {"notes": ["The remaining notes are on the crystal's structure and ground state.", "The magnetic order is undecided, since the lowest states are too close to rank with confidence.", "The gap depends on the order: in r²SCAN+U+rVV10 and on the same k-points, another state, with a net moment of 15.0 μB per formula unit, has a gap that is 0.09 eV narrower."]}, "run_times": {"this_property": ["Our DFT code, r²SCAN+U+rVV10 single point with density of states (26 atoms, 4×4×4 k-mesh, 9×9×9 k-mesh for the density of states, spin-polarised): 78 s on 16 vCPUs (AMD EPYC)."]}}